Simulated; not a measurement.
{"material": "amorphous SiO₂/largely crystalline HfO₂ with an oxide layer of 75% W and 25% Yb", "family": "dipole layers between amorphous silica and largely crystalline hafnia", "design": {"dopant": "W", "codopant": "Yb", "share": 25}, "added_cations_1e14_per_cm2": {"W": 5.44, "Yb": 1.81}, "method": "Learned potentials made this structure. NEP89 quenched the two films, and PET-MAD relaxed them, and then, with every mass set to 25 u, melted the middle of the stack at 5000 K, held it at 3200 K for 4.5 ps, cooled it to 1400 K in 9 ps and then to 100 K, and relaxed it. r²SCAN in VASP at 420 eV (PAW, Γ point, dipole correction) then relaxed it for up to 12 steps, towards 0.12 eV/Å. Atoms tagged 0 stayed where the potentials put them, and those tagged 2 moved as one body. A threshold shift is the vacuum step of a blank, which is the same stack with a layer of HfO₂, less this stack's. The learned potential is poor for open 4f shells, so it melted Lu in place of Yb, and only the DFT relaxation tells the two apart. There Yb is trivalent, with its 4f electrons held in the core, so their levels are left out of the gap. Our DFT code has no PAW file of Eu, Gd or Yb with 4f in the core, so VASP calculated these cells. The undoped ones are our DFT code's.", "check_against_measurements": {"summary": "This method missed its check against measured shifts twice. At first, against the stack with no layer, only three of La, Al, Y, Mg and Sc had the right sign, where four were asked. The blank was brought in after that, and Ti, Ta, Sr and three lanthanides were tried, the last with Y standing in for them in the melt. Differences between layers were then 0.32 V off (root mean square), where 0.25 was allowed and predicting no change gives 0.44. Against the blank, ten of the 11 shifts were too negative, and two of the three measured as positive weren't reproduced. The most negative shift was about twice the largest reported for it, and for the four new elements with negative measured shifts, differences were no better than predicting none. So the check supports a large change's direction, and not its size. Most measured doses are unknown, and two values are inferred from abstracts. The other elements, and the gap, thickness and energy, are unchecked.", "properties": {"threshold shift": {"bar": "missed, with differences between layers 0.32 V off, where 0.25 was allowed and predicting no change gives 0.44, and two of three measured positive shifts not reproduced", "least_change_taken_as_resolved": "0.75 V"}}}, "limits": "There is no silicon channel, gate metal or fixed charge, and the layer was put at the interface by hand. The potentials have no explicit long-range electrostatics. PET-MAD's energies favour large dipoles more than r²SCAN's do, so it probably exaggerates differences between layers. The slab's free faces can set its gap. The melt's height is fixed by an assumed volume for each oxide, which the added thickness mostly repeats.", "zero_of_the_shifts": "The blank only adds HfO₂ to HfO₂, which should shift nothing, yet its vacuum step lies 0.26 ± 0.05 V from that of the stack with no layer, for an unknown cause. So the zero of these shifts is unsure by about that much, and those from the blank were mostly more negative than the measured ones. This layer's mean shift is negative from the blank and positive from the stack with no layer, so the calculation doesn't show which way it moves a threshold.", "cells": 126, "threshold_shift_V": {"mean": -0.183, "standard_error": 0.09}, "added_thickness_angstrom": {"mean": 3.942, "standard_error": 0.029}, "slab_gap_r2SCAN_plus_HSE06_opening_eV": {"mean": 3.761, "standard_error": 0.078}, "energy_per_cation_from_crystalline_oxide_eV": {"mean": 0.073, "standard_error": 0.036}, "single_cells_shifts_V": [1.0, 0.13, -0.11, 1.08, 0.61, 0.62, -0.49, -0.27, -0.89, 0.48, -3.59, -0.4, -0.12, -1.53, 1.28, 0.21, -2.93, 0.11, 0.8, -1.26, -0.62, -0.52, 1.08, 0.35, -0.91, 0.22, -1.68, -2.91, -0.7, -0.29, 0.36, -0.13, -0.39, -0.64, 0.38, -0.33, 0.26, 1.59, 0.91, 0.72, 0.09, 0.41, 0.43, -0.26, 0.79, 0.57, 0.36, 0.46, -0.42, 0.8, -1.31, -0.67, -2.09, 0.9, 0.84, 0.22, -0.0, 0.93, -0.62, -1.34, -0.44, -1.97, 1.2, 0.75, -2.07, 0.11, -0.37, 0.31, -0.8, 0.26, -0.35, 1.73, 1.05, 0.06, -1.1, -1.93, 0.21, -0.45, -1.18, -1.17, -1.1, 0.73, -1.44, -0.9, -0.54, 0.51, -0.81, 0.17, -0.2, 0.93, 0.89, 0.48, 0.47, -0.06, -0.08, -1.67, 0.42, 0.76, -2.61, -0.05, 0.76, -1.14, -1.13, -0.5, 0.68, -0.83, 0.41, -0.86, -0.62, -0.14, -2.91, -0.32, 0.71, -0.61, 0.1, -0.64, 0.27, -0.42, -0.04, -0.74, 0.05, 0.89, 2.65, -0.27, -0.05, 0.3], "report": "Means over 126 cells, each ± its standard error. Learned potentials melted, quenched and relaxed them, and r²SCAN relaxed their middles further.\nLeft out: 2 because the gap was under 0.2 eV.\nThreshold shift from the blank: −0.18 ± 0.09 V. Single cells scatter by 1.01 V, with quartiles of −0.67, −0.06 and +0.48 V.\nThat is a dipole of −0.07 ± 0.03 D for each added cation, counted positive where the hafnia's side is positive.\nFrom the stack with no layer, the shift would be +0.08 ± 0.09 V. The check against measurements didn't settle which zero is better. The two zeros give opposite signs here.\nFormal ionic charges on the same atoms, with no electronic screening, would give +0.51 ± 0.37 V from the blank.\nNo measured shift was compared for W.\nNo measured shift was compared for Yb.\nW: effective coordination number 4.5, with W–O bonds of 1.84 Å. Of its oxygens, 15% also bind Si and 51% Hf. Its depths have a standard deviation of 1.8 Å.\nYb: effective coordination number 5.2, with Yb–O bonds of 2.19 Å. Of its oxygens, 27% also bind Si and 37% Hf. Its depths have a standard deviation of 2.2 Å.\nAgainst the stack with no layer, Si–O–Si bridges change by +0.6 ± 0.2 a cell, and oxygens on just one Si by −1.0 ± 0.3. Against the blank, whose HfO₂ itself opens about two bridges, they change by +2.6 ± 0.2 and −5.1 ± 0.3.\nThickness added to the stack with no layer: +3.94 ± 0.03 Å. The melt was held 3.75 Å taller, by an assumed 51.6 Å³ for each added cation with its oxygen, so this thickness mostly repeats an input.\nGap of the whole slab: 3.76 ± 0.08 eV, against 5.09 in the blank. It is r²SCAN's mean of 2.64 eV, plus the 1.12 eV that HSE06 adds in 4 of the cells.\nIn r²SCAN the highest filled state lies 94% on O, with 39% in the two unmelted outer layers. In r²SCAN the lowest empty state lies 71% on W, 22% on O, 5% on Hf, with 1% in the two unmelted outer layers. A state's shares are of its weight inside VASP's PAW spheres, and another division would give other shares.\nEnergy to take in a cation from WO₃ (space group 14, relaxed in r²SCAN in VASP) and Yb₂O₃ (space group 206, relaxed in r²SCAN in VASP): +0.07 ± 0.04 eV. It includes what the fast quench leaves in the glass.\nThe learned potential is poor for open 4f shells, so it melted Lu in place of Yb, and only the DFT relaxation tells the two apart. The undoped ones are our DFT code's.\nr²SCAN's root mean square force on the melted atoms was 0.36 eV/Å before it relaxed them. The largest force left in a cell has a median of 0.26 eV/Å, and is at most 1.57.", "run_times": ["melt and quench of 2 cells with the learned potential PET-MAD, 64 runs (173 atoms): 2,274 to 6,916 s each on 4 vCPUs (AMD EPYC, Intel Xeon).", "r²SCAN relaxation in VASP, 128 runs (173 atoms): 1,358 to 14,206 s each on 16 vCPUs (AMD EPYC, Intel Xeon).", "HSE06 single point in VASP, 4 runs (173 atoms): 2,264 to 3,886 s each on 16 vCPUs (AMD EPYC, Intel Xeon)."]}